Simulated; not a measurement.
{"formula": "Ga7Al3", "space_group": "P-1", "property": "relaxed structure and formation energy", "method": {"name": "r²SCAN", "program": "dft", "known_error": "On alloys and other crystals with few anions or none in our tests, it missed measured formation enthalpies by 0.05 eV per atom and volumes by 1.5% on average. Its competing phases and elements may have used any of our builds. Put on one zero, their energies agreed within 0.13 meV per atom in nine of ten, but about one magnetic run in fifty ended in another state."}, "notes": ["DFT took every step of the relaxation. No distortion of lower symmetry was looked for, except any that an order of spins or orbitals brings, so the crystal may be unstable against one.", "The hull is built from a list of measured and predicted phases of these elements, in the same method. Most of those were relaxed by a learned potential and then loosely by DFT, which in a few left the potential's cell as it was.", "The states at the Fermi level are averaged over about 0.1 eV.", "A label such as Ga1 counts that element's sites, in the structure's order.", "The crystal's structure is within 0.1 Å of space group C2/m.", "The formation energy is relative to α-Ga and fcc Al."], "caution": "Some of these results are doubtful; see the notes after them.", "structure": {"cell": {"a": 2.887, "b": 5.496, "c": 11.792, "alpha": 107.25, "beta": 83.44, "gamma": 89.73}, "sites": [["Ga", "1a", 0, 0, 0], ["Ga", "2i", 0.2945, 0.5765, 0.4144], ["Ga", "2i", 0.1191, 0.1023, 0.7931], ["Ga", "2i", 0.5743, 0.608, 0.8194], ["Al", "1c", 0, 0.5, 0], ["Al", "2i", 0.2891, 0.0678, 0.408]], "relaxed_in": "r²SCAN", "before_relaxation": {"source": "a calculated one from the Alexandria database", "space_group": "P-1", "cell": {"a": 2.962, "b": 5.721, "c": 10.801, "alpha": 97.95, "beta": 95.8, "gamma": 90.17}, "sites": [["Ga", "1a", 0, 0, 0], ["Ga", "2i", 0.2035, 0.6059, 0.4044], ["Ga", "2i", 0.3992, 0.1985, 0.799], ["Ga", "2i", 0.4003, 0.6965, 0.7979], ["Al", "1c", 0, 0.5, 0], ["Al", "2i", 0.2058, 0.0992, 0.4004]]}}, "values": {"formation_energy_eV_per_atom": 0.102, "energy_above_hull_meV_per_atom": 102, "cohesive_energy_eV_per_atom": 2.96, "band_gap_eV": 0.0, "states_at_fermi_level_per_eV_per_atom": 0.31, "unenhanced_sommerfeld_coefficient_mJ_per_K2_per_mol_of_atoms": 0.74, "density_g_per_cm3": 5.33, "volume_Å3_per_atom": 17.74, "magnetic_order": "none", "dimensions_of_bonding": 3, "is_polar": false, "nearest_neighbours_Å": {"Ga–Ga": 2.62, "Ga–Al": 2.68}, "neighbours": {"Ga1": "8 Ga (2 at 2.65, 4 at 2.89 and 2 at 2.93 Å) and 2 Al at 2.75 Å", "Ga2": "5 Ga at 2.62 to 2.89 Å and 4 Al at 2.72 to 2.80 Å", "Ga3": "7 Ga at 2.65 to 3.22 Å and 3 Al (1 at 2.68, 1 at 2.69 and 1 at 2.74 Å)", "Ga4": "9 Ga at 2.62 to 3.22 Å and 2 Al at 2.76 and 2.78 Å", "Al1": "8 Ga at 2.74 to 2.78 Å and 2 Al at 2.89 Å", "Al2": "6 Ga at 2.68 to 2.80 Å and 4 Al (1 at 2.86, 1 at 2.88 and 2 at 2.89 Å)"}, "lowest_mixture_of_other_formulas": [{"formula": "Ga", "share_of_atoms": 0.7}, {"formula": "Al", "share_of_atoms": 0.3}], "energy_above_that_mixture_meV_per_atom": 102}, "notes_on_the_results": {"notes": ["The crystal's relaxation moved far from the starting structure.", "Started from a learned potential's guess instead, DFT relaxes the crystal into another form, which isn't clearly lower.", "Another structure of this formula, one from Alexandria in space group C2/m too but with its atoms arranged differently, lies 19 meV per atom above the crystal.", "No moments survive from a start with parallel spins."]}, "run_times": {"relaxation_and_ground_state": ["The learned potential PET-MAD, first guess at the structure, which DFT may not use (10 atoms): 15 s on 4 vCPUs (AMD EPYC).", "r²SCAN single point, 2 runs (10 atoms, 56 k-points, spin-polarised): 16 s each on 4 vCPUs (AMD EPYC).", "r²SCAN single point, 14 runs: from 4 s (10 atoms, 210 k-points, light settings) to 19 s (20 atoms, 108 k-points, spin-polarised, light settings) on 16 vCPUs, summing to 2.6 min.", "r²SCAN relaxation, 10 runs (10 atoms): from 12 s (96 k-points, 10 steps) to 50 s (252 k-points, 18 steps) on 16 vCPUs, summing to 5.7 min.", "r²SCAN single point with band energies (10 atoms, 252 k-points, bands at 634 k-points): 22 s on 16 vCPUs (AMD EPYC).", "Together these used 2.4 vCPU-hours."]}}